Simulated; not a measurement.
{"formula": "Mg3ZrCu8", "space_group": "P3m1", "property": "relaxed structure and formation energy", "method": {"name": "r²SCAN", "program": "dft", "known_error": "On alloys and other crystals with few anions or none in our tests, it missed measured formation enthalpies by 0.05 eV per atom and volumes by 1.5% on average. Its competing phases and elements may have used any of our builds. Put on one zero, their energies agreed within 0.13 meV per atom in nine of ten, but about one magnetic run in fifty ended in another state."}, "notes": ["A learned potential took the relaxation's first steps, and DFT finished it. No distortion of lower symmetry was looked for, except any that an order of spins or orbitals brings, so the crystal may be unstable against one.", "The hull is built from a list of measured and predicted phases of these elements, in the same method. Most of those were relaxed by a learned potential and then loosely by DFT, which in a few left the potential's cell as it was.", "In our tests the cohesive energies of 22 transition metals missed by 0.4 eV per atom on average, and a compound carries its elements' errors in proportion.", "The states at the Fermi level are averaged over about 0.1 eV.", "A label such as Mg1 counts that element's sites, in the structure's order.", "The formation energy is relative to hcp Mg, ω-Zr (lower in r²SCAN than its usual form) and fcc Cu.", "Our list of phases has no other structure of this formula, so none was compared."], "structure": {"cell": {"a": 4.944, "c": 8.031}, "sites": [["Mg", "1a", 0, 0, 0], ["Mg", "1a", 0, 0, 0.3709], ["Mg", "1b", "1/3", "2/3", 0.4815], ["Zr", "1b", "1/3", "2/3", 0.8635], ["Cu", "1c", "2/3", "1/3", 0.4318], ["Cu", "1c", "2/3", "1/3", 0.9299], ["Cu", "3d", 0.4984, 0.5016, 0.1785], ["Cu", "3d", 0.836, 0.164, 0.6798]], "relaxed_in": "r²SCAN", "before_relaxation": {"source": "a calculated one from the Alexandria database", "space_group": "P3m1", "cell": {"a": 5.025, "c": 8.031}, "sites": [["Mg", "1a", 0, 0, 0], ["Mg", "1a", 0, 0, 0.3729], ["Mg", "1b", "1/3", "2/3", 0.4844], ["Zr", "1b", "1/3", "2/3", 0.8649], ["Cu", "1c", "2/3", "1/3", 0.4336], ["Cu", "1c", "2/3", "1/3", 0.9308], ["Cu", "3d", 0.498, 0.502, 0.1799], ["Cu", "3d", 0.8366, 0.1634, 0.6815]]}}, "values": {"formation_energy_eV_per_atom": -0.142, "energy_above_hull_meV_per_atom": 3, "cohesive_energy_eV_per_atom": 3.64, "band_gap_eV": 0.0, "states_at_fermi_level_per_eV_per_atom": 0.56, "unenhanced_sommerfeld_coefficient_mJ_per_K2_per_mol_of_atoms": 1.32, "density_g_per_cm3": 6.57, "volume_Å3_per_atom": 14.17, "magnetic_order": "none", "dimensions_of_bonding": 3, "is_polar": true, "nearest_neighbours_Å": {"Cu–Cu": 2.43, "Mg–Cu": 2.81, "Zr–Cu": 2.88}, "neighbours": {"Mg1": "12 Cu (6 at 2.86, 3 at 2.91 and 3 at 2.93 Å), 1 Mg at 2.98 Å and 3 Zr at 3.06 Å", "Mg2": "12 Cu (3 at 2.85, 3 at 2.90 and 6 at 2.92 Å) and 4 Mg (1 at 2.98 and 3 at 2.99 Å)", "Mg3": "12 Cu (3 at 2.81, 3 at 2.88 and 6 at 2.94 Å), 3 Mg at 2.99 Å and 1 Zr at 3.07 Å", "Zr": "12 Cu (6 at 2.88 and 6 at 2.90 Å) and 4 Mg (3 at 3.06 and 1 at 3.07 Å)", "Cu1": "6 Cu (3 at 2.46 and 3 at 2.49 Å) and 6 Mg (3 at 2.88 and 3 at 2.90 Å) [icosahedron]", "Cu2": "6 Cu (3 at 2.46 and 3 at 2.48 Å), 3 Zr at 2.90 Å and 3 Mg at 2.91 Å [icosahedron]", "Cu3": "6 Cu at 2.45 to 2.50 Å, 5 Mg (1 at 2.81, 2 at 2.86 and 2 at 2.92 Å) and 1 Zr at 2.90 Å [icosahedron]", "Cu4": "6 Cu at 2.43 to 2.51 Å, 4 Mg (1 at 2.85, 1 at 2.93 and 2 at 2.94 Å) and 2 Zr at 2.88 Å [icosahedron]"}, "lowest_mixture_of_other_formulas": [{"formula": "MgCu2", "space_group": "Fd-3m", "share_of_atoms": 0.637, "formation_energy_eV_per_atom": -0.126, "structure_is_from": "the Materials Project"}, {"formula": "Zr14Cu51", "space_group": "P-6", "share_of_atoms": 0.212, "formation_energy_eV_per_atom": -0.176, "structure_is_from": "the Materials Project"}, {"formula": "MgZrCu2", "space_group": "Fm-3m", "share_of_atoms": 0.15, "formation_energy_eV_per_atom": -0.182, "structure_is_by_analogy": true}], "energy_above_that_mixture_meV_per_atom": 3}, "notes_on_the_results": {"notes": ["The relaxed crystal is itself among the listed phases, one from Alexandria.", "No lower state came from starting with parallel or opposed spins."]}, "run_times": {"relaxation_and_ground_state": ["The learned potential PET-MAD, first guess at the structure, which DFT may not use (12 atoms): 11 s on 4 vCPUs (Intel Xeon).", "r²SCAN single point, 7 runs (12 atoms): from 13 s (288 k-points, light settings) to 38 s (600 k-points) on 4 vCPUs (AMD EPYC), summing to 2.6 min.", "r²SCAN single point, 3 runs (24 atoms, spin-polarised, light settings): from 25 s to 47 s (both of those: 144 k-points) on 16 vCPUs (AMD EPYC), summing to 1.9 min.", "r²SCAN relaxation (12 atoms, 288 k-points, 4 steps): 12 s on 16 vCPUs (AMD EPYC).", "r²SCAN single point with band energies (12 atoms, 320 k-points, bands at 173 k-points): 20 s on 16 vCPUs (AMD EPYC).", "Together these used 50 vCPU-minutes."]}}